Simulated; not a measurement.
{"material": "amorphous Ta₆₁Al₃₉ oxide", "family": "amorphous high-κ oxides", "design": {"base": "Ta", "second": "Al", "second_percent": 39, "third": null, "third_percent": 0, "fourth": null, "fourth_percent": 0, "nitrogen": 0}, "nominal_atomic_percent": {"Al": 12.54, "O": 67.85, "Ta": 19.61}, "method": "One cell of this glass, which learned potentials quenched from the melt and DFT then relaxed. One cell's values scatter about the glass's. Springs kept the hot anions from pairing. So fast a quench leaves more disorder than a real glass has, and the composition may really crystallise or unmix. VASP then calculated the cells in r²SCAN+rVV10 at one k-point, without spin. A cell counts as relaxed if no force is over 0.15 eV/Å. A learned potential proposes how the ions follow a strain or a field, and directions in which it slides are pinned. That can leave one cell's modulus a fifth too high. The moduli are Voigt's averages, an upper bound. Neighbours are counted within 1.32 times the cation's usual distance to its three nearest anions, and their means are over the cations. The mean bond length averages each kind of bond's median. The formation energy is from the elements' crystals and molecules, whose runs had their own cutoff and k-meshes, with no correction. The electrons' responses are plain r²SCAN's. The spectrum is of independent electrons on a finer mesh, with the empty bands raised by HSE06's shift. Tauc's line is fitted where α is 30,000 to 200,000 per cm, and no gap is given where it ends well below the cells' lowest transitions. The index is at 633 nm, from ε∞ in a finite field, with that spectrum's dispersion.", "check_against_measurements": {"summary": "Against measurements on dense films and bulk glasses of oxides and oxynitrides, this method's mean error, and its root-mean-square error in a change, were: density 1% low and 5% (45 cases); Young's modulus 18% low and 21% (29 cases); index 1% high and 3% (34 cases); dielectric constant κ 3% low and 37% (76 cases); Tauc gap 13% low and 23% (31 cases, and 1 with no value). Over amorphous materials of all sorts, they were 1% high and 2% for 50 bond lengths, and 1% high and 13% for 53 coordination numbers. No formation energy or thermal conductivity was compared.", "properties": {"density": {"bar": "met", "least_change_taken_as_resolved": "12%"}, "Young's modulus": {"bar": "missed, with an error in a change of 21% (23% among films), against a bar of 11% and 64% for predicting no change", "least_change_taken_as_resolved": "26%"}, "refractive index": {"bar": "missed, with an error in a change of 4.1% among films, against a bar of 3.5% and 19% for predicting no change", "least_change_taken_as_resolved": "7%"}, "dielectric constant κ": {"bar": "missed, with an error in a change of 37% (45% among films), against a bar of 15% and 90% for predicting no change", "least_change_taken_as_resolved": "57%"}, "Tauc gap": {"bar": "missed, with an error in a change of 23%, against a bar of 9% and 39% for predicting no change", "least_change_taken_as_resolved": "26%"}, "mean bond length": {"bar": "missed, with an error in a change of 2.7% among films, against a bar of 2% and 22% for predicting no change", "least_change_taken_as_resolved": "4%"}, "mean coordination number": {"bar": "missed, with an error in a change of 13% (15% among films), against a bar of 10% and 69% for predicting no change", "least_change_taken_as_resolved": "17%"}}}, "atoms_in_the_cell": {"Al": 13, "O": 67, "Ta": 19}, "density_g_per_cm3": 6.323, "youngs_modulus_gpa": 94.893, "mean_coordination": 5.188, "mean_bond_length_angstrom": 1.916, "formation_energy_ev_per_atom": -3.082, "static_dielectric_constant": 13.119, "refractive_index": 1.957, "tauc_gap_ev": 4.839, "bulk_modulus_gpa": 60.528, "shear_modulus_gpa": 38.303, "electronic_dielectric_constant": 3.701, "hse06_gap_between_levels_at_gamma_ev": 4.494, "failures": [], "structure_from_the_learned_potential": {"cubic_cell_side_angstrom": 10.985, "positions_angstrom": {"Al": [[10.633, 3.328, 4.971], [9.115, 1.508, 7.395], [1.917, 5.083, 3.726], [1.608, 6.201, 9.396], [4.943, 6.077, 3.734], [1.296, 5.357, 1.004], [5.535, 9.217, 4.342], [0.543, 8.351, 7.238], [6.524, 0.7, 6.031], [10.271, 7.661, 10.171], [4.196, 6.47, 0.458], [5.209, 4.086, 9.458], [6.313, 7.646, 1.878]], "O": [[9.123, 0.438, 0.747], [10.52, 9.745, 2.485], [7.977, 5.642, 6.086], [8.619, 3.644, 0.481], [0.961, 10.982, 10.504], [2.039, 4.066, 10.869], [5.777, 7.384, 0.12], [1.194, 3.982, 4.76], [1.908, 1.629, 7.927], [2.439, 6.549, 0.102], [4.499, 4.814, 10.898], [1.149, 0.702, 2.758], [6.185, 2.689, 9.839], [3.149, 6.141, 4.382], [3.726, 1.952, 2.8], [9.733, 9.414, 9.938], [4.62, 6.782, 2.132], [9.951, 7.428, 3.943], [2.868, 1.852, 10.888], [10.478, 2.27, 6.375], [7.81, 7.981, 5.189], [4.622, 0.274, 10.01], [5.842, 1.618, 4.755], [8.386, 1.122, 9.117], [3.777, 3.472, 8.684], [3.717, 8.821, 6.608], [1.247, 4.633, 8.488], [7.747, 8.526, 1.036], [3.172, 10.472, 1.541], [10.935, 2.45, 9.895], [1.519, 7.496, 6.047], [0.067, 5.751, 10.518], [8.568, 7.126, 9.854], [10.142, 2.367, 3.47], [5.347, 3.13, 1.353], [8.282, 0.321, 6.328], [9.209, 4.557, 8.781], [2.246, 0.828, 5.189], [8.871, 5.725, 2.338], [2.674, 4.428, 2.236], [10.953, 7.851, 0.809], [6.78, 6.509, 3.277], [5.91, 0.856, 7.65], [9.931, 8.715, 6.689], [0.521, 7.544, 8.821], [6.212, 9.241, 2.73], [7.613, 3.102, 2.944], [4.934, 7.603, 4.723], [8.407, 10.954, 3.302], [10.923, 4.046, 1.342], [6.355, 9.986, 5.643], [5.25, 4.319, 3.877], [1.376, 9.912, 7.218], [3.86, 9.874, 4.183], [10.734, 10.939, 5.104], [10.44, 0.451, 8.055], [7.867, 2.818, 6.999], [0.972, 6.134, 2.613], [3.153, 6.618, 8.54], [9.475, 4.583, 4.39], [1.797, 8.593, 3.514], [6.283, 0.855, 1.932], [2.999, 9.238, 9.714], [6.216, 5.022, 8.387], [5.637, 8.095, 8.807], [6.96, 10.324, 10.569], [7.667, 9.143, 8.2]], "Ta": [[7.796, 4.56, 7.562], [3.542, 3.272, 1.049], [10.282, 0.39, 3.409], [9.244, 3.93, 2.384], [7.211, 8.377, 10.042], [0.199, 7.991, 2.624], [0.946, 0.617, 6.656], [10.084, 0.218, 10.056], [2.938, 8.015, 4.962], [8.434, 6.357, 4.269], [2.889, 10.857, 10.775], [2.845, 0.397, 3.414], [8.208, 9.318, 6.473], [10.098, 4.019, 10.422], [6.351, 0.917, 9.419], [7.503, 10.54, 1.659], [5.824, 2.666, 3.193], [3.884, 8.28, 8.369], [2.043, 3.107, 9.127]]}}, "structure_relaxed_by_dft": {"cubic_cell_side_angstrom": 10.848, "positions_angstrom": {"Al": [[10.533, 3.328, 4.918], [8.918, 1.761, 7.373], [1.829, 5.279, 3.687], [1.723, 6.11, 9.255], [4.986, 5.98, 3.682], [1.349, 5.511, 1.049], [6.194, 8.742, 4.449], [0.538, 8.146, 7.082], [6.241, 0.785, 5.991], [10.213, 7.537, 9.987], [4.237, 6.311, 0.451], [5.213, 3.981, 9.525], [6.287, 7.553, 1.742]], "O": [[9.208, 0.43, 0.825], [9.242, 9.368, 2.699], [8.033, 5.911, 6.154], [8.819, 3.606, 0.427], [0.965, 10.65, 10.168], [1.8, 3.935, 10.67], [5.62, 7.439, 10.802], [1.145, 4.147, 4.722], [1.939, 1.577, 7.54], [2.515, 6.491, 0.055], [4.448, 4.636, 0.07], [0.548, 10.321, 2.469], [6.069, 2.553, 10.051], [3.217, 6.147, 4.277], [2.363, 1.645, 2.411], [9.471, 9.247, 9.79], [4.695, 6.714, 2.093], [10.067, 7.35, 4.116], [2.759, 1.742, 10.451], [10.335, 2.268, 6.295], [7.823, 8.217, 5.004], [4.635, 0.071, 9.828], [5.568, 1.619, 4.645], [8.332, 1.275, 9.096], [3.878, 3.421, 8.515], [3.743, 8.69, 6.663], [1.288, 4.547, 8.396], [7.713, 8.278, 0.876], [3.108, 10.145, 1.419], [0.065, 2.216, 9.647], [1.57, 7.352, 5.904], [0.144, 5.838, 10.491], [8.539, 6.967, 9.389], [10.141, 2.287, 3.439], [4.691, 2.618, 1.61], [7.998, 0.732, 6.271], [9.468, 4.564, 8.786], [1.376, 0.661, 4.665], [8.939, 5.773, 2.338], [2.565, 4.562, 2.195], [10.796, 8.059, 0.775], [6.831, 6.545, 3.289], [5.75, 1.14, 7.616], [9.69, 8.376, 6.842], [0.649, 7.443, 8.692], [6.271, 9.103, 2.719], [7.613, 3.097, 2.701], [5.02, 7.488, 4.769], [8.077, 0.448, 3.412], [0.145, 4.061, 1.489], [6.304, 9.928, 5.692], [5.318, 4.24, 3.681], [1.299, 9.738, 6.993], [3.704, 9.868, 4.283], [9.997, 10.449, 5.244], [10.103, 0.334, 7.812], [7.917, 3.249, 7.148], [0.957, 6.403, 2.561], [3.311, 6.368, 8.386], [9.285, 4.498, 4.393], [1.809, 8.657, 3.522], [6.323, 0.819, 1.814], [3.042, 8.931, 9.542], [6.314, 5.017, 8.658], [5.957, 7.798, 8.386], [7.01, 10.231, 10.523], [7.58, 9.543, 8.097]], "Ta": [[7.931, 4.961, 7.782], [2.948, 2.967, 1.224], [9.906, 0.326, 3.508], [9.261, 3.959, 2.345], [7.288, 8.346, 9.738], [0.059, 8.244, 2.58], [0.73, 0.556, 6.512], [9.95, 0.216, 9.919], [3.062, 7.995, 4.964], [8.495, 6.375, 4.294], [2.885, 10.581, 10.487], [2.382, 10.659, 3.206], [8.339, 9.58, 6.374], [10.387, 3.917, 10.314], [6.338, 0.91, 9.346], [7.561, 10.303, 1.675], [5.902, 2.538, 3.068], [4.117, 7.995, 8.316], [2.159, 2.956, 8.855]]}}, "run_times": ["melt and quench on the learned potential PET-MAD-S 1.6, 2 runs (100 atoms): 3,016 to 3,262 s each on 4 vCPUs (Intel Xeon).", "r²SCAN+rVV10 relaxation in VASP, 6 runs (99 to 100 atoms): 452 to 1,329 s each on 16 vCPUs (AMD EPYC, Intel Xeon).", "r²SCAN response to a field in VASP, 4 runs (99 to 100 atoms): 1,564 to 2,520 s each on 16 vCPUs (AMD EPYC).", "r²SCAN+rVV10 force constants in VASP, 4 runs (99 to 100 atoms): 683 to 881 s each on 16 vCPUs (AMD EPYC).", "r²SCAN+rVV10 elastic constants in VASP, 6 runs (99 to 100 atoms): 867 to 1,832 s each on 16 vCPUs (AMD EPYC, Intel Xeon).", "HSE06 levels in VASP, 4 runs (99 to 100 atoms): 171 to 241 s each on 16 vCPUs (AMD EPYC).", "r²SCAN optical spectrum in VASP, 4 runs (99 to 100 atoms): 556 to 1,063 s each on 16 vCPUs (AMD EPYC, Intel Xeon).", "melt and quench on the learned potential PET-MAD-S 1.6 (with VASP's single points, to correct its pressure), 4 runs (99 to 100 atoms): 3,087 to 6,760 s each on 4 vCPUs (AMD EPYC, Intel Xeon).", "r²SCAN response to a field in VASP (again, by damped steps, as the Born charges had missed their sum rule), 2 runs (99 to 100 atoms): 4,012 to 4,530 s each on 16 vCPUs (AMD EPYC)."]}